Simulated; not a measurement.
{"formula": "LaOCl", "space_group": "P4/nmm", "property": "elastic stiffness", "method": {"name": "r²SCAN, from the stresses under strains of about 1% with the atoms relaxed, at 0 K", "program": "dft", "known_error": "In our tests of r²SCAN on semiconductors and insulators without moments, the bulk modulus was typically 6% from the measured one (167 crystals), and the shear modulus 4%, mostly too high (57)."}, "notes": ["The constants are the independent ones, in Voigt's notation, with x along a and y in the plane of a and b.", "The first three moduli are a polycrystal's, as Hill's means of Reuss's and Voigt's bounds, and they give the sound speeds and the Debye temperature. The hydrostatic bulk modulus is a single crystal's, in the limit of zero pressure. The minimum conductivity is Cahill's estimate of what vibrations alone would carry in the same solid fully disordered, at high temperature, and isn't the crystal's.", "An elastically stable crystal can still have unstable vibrations.", "The remaining notes are on the crystal's structure and ground state.", "The gap in r²SCAN is typically 20 to 30% too narrow, by our tests."], "structure": {"origin_choice": 2, "cell": {"a": 4.119, "c": 6.947}, "sites": [["La", "2c", 0.25, 0.25, 0.1744], ["O", "2a", 0.75, 0.25, 0], ["Cl", "2c", 0.25, 0.25, 0.6317]], "relaxed_in": "r²SCAN", "starting_structure": "a measured one from the Crystallography Open Database"}, "values": {"bulk_modulus_GPa": 76.5, "shear_modulus_GPa": 37.4, "young_modulus_GPa": 96.5, "poisson_ratio": 0.29, "elastically_stable": true, "elastic_constants_GPa": {"C11": 141, "C12": 52.1, "C13": 55.2, "C33": 93.2, "C44": 32.9, "C66": 58.1}, "density_g_per_cm3": 5.36, "hydrostatic_bulk_modulus_GPa": 75.1, "bulk_modulus_bounds_GPa": [75.1, 77.9], "shear_modulus_bounds_GPa": [35.8, 39.0], "universal_anisotropy_index": 0.48, "bulk_over_shear_modulus": 2.04, "young_moduli_along_x_y_z_GPa": [105, 105, 61.7], "linear_compressibilities_along_x_y_z_per_TPa": [3.19, 3.19, 6.96], "longitudinal_sound_speed_km_per_s": 4.85, "transverse_sound_speed_km_per_s": 2.64, "mean_sound_speed_km_per_s": 2.95, "debye_temperature_K": 325, "minimum_lattice_thermal_conductivity_W_per_m_K": 0.77}, "measured": ["Measured: density 5.41 g/cm³ (PbFCl type, X-ray density from lattice constants, X-ray diffraction).", "Measured: density 5.41 g/cm³."], "ground_state": {"method": "r²SCAN", "program": "dft", "energy_above_hull_meV_per_atom": 0, "magnetic_order": "none"}, "run_times": {"this_property": ["r²SCAN relaxation in a fixed cell for the elastic constants, 5 runs (6 atoms, 150 k-points): from 7 s (1 step) to 15 s (4 steps) on 4 vCPUs (AMD EPYC), summing to 63 s."]}}